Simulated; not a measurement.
{"formula": "Cs2KAuF6", "space_group": "Fm-3m", "property": "Bader charges", "method": {"name": "r²SCAN, with Bader's analysis of the density", "program": "our DFT code", "known_error": "In our tests on over 100 crystals, our DFT code's and VASP's mean charges of an element differed by 0.01 e in the median, and by about 0.3 e at most, in perchlorates, where our DFT code's match a calculation with all the electrons."}, "notes": ["A Bader charge is not an oxidation state: in a salt it's usually smaller, and in an alloy it also counts how the atoms share the space.", "Our own script averages the atoms' charges, and gives any maximum of the density on a bond between two like atoms of a non-metal or metalloid to those atoms.", "The values leave out spin–orbit coupling.", "The remaining notes are on the crystal's structure and ground state.", "r²SCAN can choose the wrong magnetic order, or give one to a crystal that really has none."], "caution": "The crystal's structure or ground state is in some doubt; see the notes after the results.", "values": {"mean_charges_e": {"Cs": 0.93, "K": 0.89, "Au": 1.56, "F": -0.72}, "mean_basin_volumes_Å3": {"Cs": 35.5, "K": 17.6, "Au": 14.8, "F": 16.0}}, "structure": {"cell": {"a": 9.276}, "sites": [["Cs", "8c", 0.25, 0.25, 0.25], ["K", "4a", 0, 0, 0], ["Au", "4b", 0.5, 0.5, 0.5], ["F", "24e", 0.2717, 0, 0]], "relaxed_in": "r²SCAN", "starting_structure": "a calculated one from the Materials Project"}, "ground_state": {"method": "r²SCAN", "program": "our DFT code", "energy_above_hull_meV_per_atom": 25, "magnetic_order": "antiferromagnetic"}, "notes_on_the_results": {"notes": ["The remaining notes are on the crystal's structure and ground state.", "Without a U, the gap in r²SCAN of a compound with moments on an open d shell can be several times too narrow."]}, "run_times": {"this_property": ["Our DFT code, r²SCAN single point with Bader charges (20 atoms, 108 k-points, spin-polarised): 31 s on 16 vCPUs (Intel Xeon)."]}}